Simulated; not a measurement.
{"formula": "Mg2ZnO3", "space_group": "Cmc2_1", "property": "point defect", "of": {"defect": "Li on Zn's site"}, "method": {"name": "HSE06 supercell at one k-point, with the atoms held where r²SCAN left them after a search in PBEsol, and corrected for its size", "program": "VASP 6.6.1, with our DFT code for the band gap and the permittivities, and pydefect 0.10.1 for the correction", "known_error": "Only two deep acceptors' levels were checked, which were 0.06 and 0.13 eV deeper than measured; it binds localised holes less deeply than our study in r²SCAN, by up to 2 eV in the widest gaps."}, "notes": ["Charges from +1 to −1 were calculated, in a supercell of 72 atoms whose images lie 9.8 Å apart. There, at one mean-value k-point, away from Γ, VASP relaxed ten defect structures with PBEsol, and then, with r²SCAN, the best at each charge that the defect held. A relaxation stops, often at its first step in the second functional, once it is predicted to gain under 4 meV more in the first or 8 meV in the second, and that gain is counted. One that runs out of steps may have up to 50 meV left. The size correction (after Kumagai and Oba) uses a static permittivity of 6.1 to 7.3 by axis.", "Only the nearest neighbours are listed, so longer bonds may be left out.", "The remaining notes are on the crystal's structure and ground state.", "The gap in r²SCAN is typically 20 to 30% too narrow, by our tests."], "caution": "Some of these results are doubtful; see the notes after them.", "structure": {"cell": {"a": 9.781, "b": 5.645, "c": 5.131}, "sites": [["Mg", "8b", 0.1663, 0.168, 0], ["Zn", "4a", 0, 0.3324, 0.4979], ["O", "4a", 0, 0.3329, 0.8865], ["O", "8b", 0.1677, 0.1648, 0.3856]], "relaxed_in": "r²SCAN", "starting_structure": "a calculated one from the Alexandria database"}, "values": {"host_band_gap_eV": 4.3, "stable_charges": [0, -1], "further_charges_may_be_stable": true, "transition_levels": [{"charges": "0/-1", "above_valence_band_eV": 0.86, "below_conduction_band_eV": 3.44}]}, "ground_state": {"method": "r²SCAN", "program": "our DFT code", "energy_above_hull_meV_per_atom": 72, "magnetic_order": "none"}, "notes_on_the_results": {"notes": ["VASP then ran HSE06 on two of the defect's structures and on the perfect cell, with the atoms held. Those are the states that were stable in r²SCAN or might become so, and the hybrid hasn't tested any other charge. The valence-band top is the perfect cell's highest level, moved by r²SCAN's step from its k-point to the true top, and the gap of 4.3 eV is HSE06's by our DFT code.", "As the Fermi level rises through the gap, the defect's charge goes from 0 to −1. (0/−1) lies 0.86 eV above the valence-band top and 3.44 eV below the conduction-band bottom. No positive state was found to be stable in the gap (but no starting structure put a second hole into the first one's distortion).", "Counting from the valence-band top, the study from r²SCAN's energies, in the same gap, has (0/−1) at 1.51 eV. That study's energy at a charge of 0 isn't plain r²SCAN's, whose self-interaction tends to spread a carrier. The trapped hole's energy is taken from its orbital, as calculated in the same structure without that carrier.", "At a charge of −1, it has 4 O at 1.99 to 2.03 Å, where Zn had 4 O at 1.98 Å. At a charge of 0, with one unpaired electron and 77% of the atoms' spin on one O, it has 3 O at 1.92 Å, where Zn had 4 O at 1.98 Å (of which 1 O is now 2.43 Å away).", "With self-interaction taken out, the study in r²SCAN traps a hole 1.51 eV from the valence-band top, at a charge of 0. Methods can differ by half an eV or more on such a carrier, even on one structure.", "HSE06 often makes so wide a gap too narrow, by a few tenths of an eV or, in the widest, by over 2 eV, so levels may lie further from one edge or both than is given, and one just inside the true gap may be missed.", "The remaining notes are on the crystal's structure and ground state.", "Another structure of this formula, one from the Materials Project in space group P-3m1, lies 38 meV per atom below the crystal."]}, "run_times": {"this_property": ["Our DFT code, r²SCAN single point (12 atoms, 72 k-points): 8 s on 4 vCPUs (AMD EPYC).", "Our DFT code, HSE06 single point (12 atoms, 36 k-points): 18 s on 16 vCPUs (AMD EPYC).", "Our DFT code, r²SCAN single point with band energies (12 atoms, 150 k-points, bands at 4 k-points): 12 s on 4 vCPUs (AMD EPYC).", "Our DFT code, r²SCAN DFPT Γ-point phonons, permittivity and Born charges with their ground state (12 atoms, 72 k-points, further k-points of its own for the field's response): 24 s on 16 vCPUs (AMD EPYC).", "pydefect, finite-size charge corrections, 13 runs: 2 to 3 s each on 4 vCPUs (AMD EPYC), summing to 29 s.", "Its runs, timed or not, include those on the perfect crystal, and the semilocal search for the defect's structures."]}}